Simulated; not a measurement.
{"formula": "MgCdTe2", "space_group": "P3m1", "property": "point defect", "of": {"defect": "interstitial H"}, "method": {"name": "DD-RSH-CAM supercell at one k-point, with the atoms held where r²SCAN+rVV10 left them after a search in PBEsol, and corrected for its size", "program": "VASP 6.6.1, with our DFT code for the band gap and the permittivities, and pydefect 0.10.1 for the correction", "known_error": "Hydrogen's levels were 0.13 eV from measured ones on average in eight semiconductors."}, "notes": ["Charges from +1 to −1 were calculated, in a supercell of 48 atoms whose images lie 11.8 Å apart. There, at one mean-value k-point, away from Γ, VASP relaxed twelve defect structures with PBEsol, and then, with r²SCAN+rVV10, the best at each charge that the defect held. A relaxation stops, often at its first step in the second functional, once it is predicted to gain under 4 meV more in the first or 8 meV in the second, and that gain is counted. One that runs out of steps may have up to 50 meV left. The size correction (after Kumagai and Oba) uses a static permittivity of 8.5 to 8.7 by axis.", "Only its likeliest places were calculated, so a lower one may have been missed. Only the nearest neighbours are listed, so longer bonds may be left out.", "The remaining notes are on the crystal's structure and ground state.", "The gap in r²SCAN+rVV10 is typically 20 to 30% too narrow, by our tests.", "With spin–orbit coupling a gap in r²SCAN+rVV10 is usually too narrow, so it needn't be nearer the real one than the gap without."], "caution": "Some of these results are doubtful; see the notes after them.", "values": {"host_band_gap_eV": 2.79, "stable_charges": [1, -1], "transition_levels": [{"charges": "+1/-1", "above_valence_band_eV": 1.48, "below_conduction_band_eV": 1.31}]}, "structure": {"cell": {"a": 4.584, "c": 7.483}, "sites": [["Mg", "1a", 0, 0, 0], ["Cd", "1b", "1/3", "2/3", 0.4951], ["Te", "1a", 0, 0, 0.6266], ["Te", "1b", "1/3", "2/3", 0.1175]], "relaxed_in": "r²SCAN+rVV10", "starting_structure": "a calculated one from the Alexandria database"}, "ground_state": {"method": "r²SCAN+rVV10", "program": "our DFT code", "energy_above_hull_meV_per_atom": 4, "magnetic_order": "none"}, "notes_on_the_results": {"notes": ["VASP then ran DD-RSH-CAM on three of the defect's structures and on the perfect cell, with the atoms held. Those are the states that were stable in r²SCAN or might become so, and the hybrid hasn't tested any other charge. The valence-band top is the perfect cell's highest level, moved by r²SCAN's step from its k-point to the true top, and the gap of 2.8 eV is DD-RSH-CAM's by our DFT code. These values leave out spin–orbit coupling, which narrows the ground state's gap by 0.25 eV. DD-RSH-CAM's share of exact exchange falls from 100% at short range to 17% at long range, which is the inverse of the crystal's electronic permittivity, and is half way between at 0.4 Å.", "As the Fermi level rises through the gap, the defect's charge goes from +1 to −1. (+1/−1) lies 1.48 eV above the valence-band top and 1.31 eV below the conduction-band bottom. It takes more than one electron at once (negative U), and there the charge 0 lies 0.77 eV higher.", "Counting from the valence-band top, the study from r²SCAN+rVV10's energies, in HSE06's gap of 2.2 eV, has (+1/−1) at 1.12 eV. That puts (+1/−1) 1.11 eV below HSE06's conduction-band bottom.", "At a charge of +1, it has 1 Te at 1.68 Å, and one Mg atom has moved 1.5 Å away from it. At a charge of −1, it has 3 Mg at 2.03 to 2.09 Å, and 3 Mg atoms have moved 0.6 to 0.7 Å towards it.", "Another form of this crystal is 1 meV per atom lower, so this one may be unstable to a distortion that this supercell can't hold."]}, "run_times": {"this_property": ["Our DFT code, r²SCAN DFPT permittivity and Born charges with their ground state (4 atoms, 144 k-points, further k-points of its own for the field's response): 47 s on 4 vCPUs (AMD EPYC).", "Our DFT code, RPA@r²SCAN dielectric matrix at one q-point with its ground state (4 atoms, 9 k-points, 1,222 empty bands, 150 eV screening cutoff): 15 s on 16 vCPUs (AMD EPYC).", "Our DFT code, DD-RSH-CAM single point (4 atoms, 75 k-points): 18 s on 16 vCPUs (AMD EPYC).", "Our DFT code, DD-RSH-CAM's screened stand-in single point with band energies (4 atoms, 75 k-points, bands at 1 k-point): 25 s on 16 vCPUs (AMD EPYC).", "Our DFT code, r²SCAN single point, 2 runs (4 atoms): 5 s (75 k-points) and 7 s (320 k-points) on 4 vCPUs (AMD EPYC).", "Our DFT code, r²SCAN single point with band energies, 3 runs (4 atoms): from 5 s (75 k-points, bands at 7 k-points) to 9 s (75 k-points, bands at 68 k-points) on 4 vCPUs (AMD EPYC), summing to 22 s.", "Our DFT code, HSE06 single point with band energies (4 atoms, 75 k-points, bands at 1 k-point): 17 s on 16 vCPUs (AMD EPYC).", "Our DFT code, r²SCAN DFPT Γ-point phonons, permittivity and Born charges with their ground state (4 atoms, 144 k-points, further k-points of its own for the field's response): 69 s on 4 vCPUs (AMD EPYC).", "pydefect, finite-size charge corrections, 19 runs: 2 to 5 s each on 4 vCPUs, summing to 42 s.", "Its runs, timed or not, include those on the perfect crystal, and the semilocal search for the defect's structures."]}}